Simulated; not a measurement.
{"film": "amorphous In–Zn oxide (In:Zn = 1:3)", "defect": "one added H", "method": "Plane-wave PAW DFT in VASP 6.6.1, with the potentials In_d, Ga_d_GW, Zn, O and H, at 450 eV, in a periodic amorphous cell of about 72 metal atoms, made self-consistent at the one k-point (¼, ¼, ¼). Each run begins with a rough one in PBEsol, which in a charged cell gives a BRMIX warning, as it starts from neutral atoms. Every run is a single point at a structure that r²SCAN relaxed in our DFT code, in a cell that a learned potential had quenched. A defect's structure is a minimum from a search about one site. It needn't be the lowest there, nor its charge the stable one. The cell has one defect for about 100 O, and a uniform background cancels any charge. Its O are matched to the perfect film's by the least movement, which also names any vacant site, and a distance from the defect is from the nearest of that site and its H. The O K edge is the absorption of X-rays by one O's 1s electron, in the dipole approximation, as the mean of three polarisations. The cell is made self-consistent, without spin, with a whole 1s electron or half of one taken from that O and from the cell, in the meta-GGA r²SCAN or LAK. With that density held, the empty levels are found at four special k-points. A line's energy is its level, plus the cost in total energy of the whole hole in the same functional, plus one constant for each method, which puts crystalline ZnO's highest peak at 537.6 eV, the median of seven published spectra, which span 1.1 eV. Lines are Gaussians, 1 eV wide at half height, and there are no vibrations or excitations of a second electron. Everything is for 528 to 548 eV. The edge is where the cross-section first reaches 0.25 Mb, the mean energy is weighted by it, and a peak is a maximum that stands out by 3% of the highest. An initial-state shift is the depth of r²SCAN's 1s level with no hole, less the mean in the perfect cell. For that, the levels of the half of the atoms that lie furthest from the defect are aligned with the perfect cell's. The O is the hydroxyl's, or at a vacancy the one within 4 Å whose level the vacancy changes most, up or down. It's compared with the O at the same site of the perfect film. A film's spectrum would be the mean over all its O. The initial-state shifts aren't corrected for the charged defect's periodic images or background. In, Ga and Zn count as bonded to O within 2.65, 2.35 and 2.5 Å, and to H within 2.45, 2.2 and 2.25, and H to O within 1.3.", "film's_making": "The film is modelled by 7 cubic, periodic and stoichiometric cells of 153 atoms, with no surface and no hydrogen of their own. A learned potential cooled each from a melt, at 30 K/ps from 1,900 to 700 K, at no pressure. Most compositions were cooled more slowly, but those like this one then tend to crystallise. 3 more of this film's cells were dropped for beginning to crystallise. r²SCAN relaxed the cells to zero pressure, though a cube keeps a shear stress of about 1 GPa, and aged them: it put a vacancy (neutral, and +2) or a proton at each O, or a hydride beside each metal atom, relaxed, undid that and relaxed again, and kept any form that was over 0.04 eV lower with no O–O or metal–metal bond. A wider search can still find lower ones. A sputtered or ALD film isn't made so, and its structure may differ.", "known_errors": "At three sites in r²SCAN with a whole hole, a 3×3×3 mesh in place of the four k-points changed the cross-section by 1% on average, and moved the edge and peaks by at most 0.1 eV, though a faint peak can come or go. No larger cell was tried, and no second code has repeated a spectrum.", "lab_check": "Six measured peaks of crystalline β-Ga₂O₃, In₂O₃ and Mg(OH)₂ were compared with our nearest ones. On the scale that we had fixed beforehand, from the highest peaks of ZnO and MgO, r²SCAN's with a whole hole were 1.0 eV off on average, or 30% of the peaks' spacing, which misses our bar of 15%. That matched different peaks of MgO, so after seeing the spectra we set the scale here on ZnO alone. On it the miss is 0.5 eV (15%) with a whole hole in either functional, which is no fresh test. Half a hole does as well on the oxides, but gives no separate first peak in the hydroxide. The heights weren't checked, and we found no measured spectrum of a film like these or of a defect.", "series": "O K edges: added H atoms in amorphous In–Zn oxide (In:Zn = 1:3)", "cell": {"name": "cell 1, site 89", "atoms_with_no_defect": "In18 Zn54 O81", "side_Å": 12.35, "film's_density_g/cm³": 6.03}, "charge": "+1", "hydrogen_is": "a hydroxyl", "atoms_within_4_Å_of_the_defect_or_described_below,_by_their_numbers_in_this_cell,_xyz_in_Å": "H 153: 0.00 0.00 0.00; O 108: -0.26 -0.93 0.06; O 143: -1.18 1.89 0.61; Zn 56: 0.20 -1.23 2.04; Zn 52: -2.17 -0.93 -0.46; O 125: 1.84 -0.27 -1.61; Zn 53: 0.51 -1.61 -1.90; Zn 27: 0.63 2.66 0.84; Zn 60: 1.11 1.47 -2.24; Zn 34: 2.77 -0.93 0.03; Zn 63: -1.99 1.92 -1.23; O 119: 0.01 0.54 2.99; O 151: 2.17 -1.04 1.89; In 17: -2.00 1.06 2.35; O 106: -2.99 -0.50 1.25; O 112: 1.73 2.72 -0.87; O 89: -2.89 0.31 -1.80; O 92: -0.57 2.49 -2.36; O 140: -0.78 -1.26 -3.37; O 81: 2.24 2.25 1.89; O 101: 0.41 -3.52 -1.60; O 96: -2.68 -2.75 -0.70; O 138: -1.09 -2.25 3.08", "O": "atom 108", "is": "a hydroxyl's O", "neighbours_(and_how_many_O_each_metal_has)": "Zn at 1.98 Å (4 O), Zn at 2.05 Å (4 O), Zn at 2.21 Å (4 O); H at 0.969 Å", "from_the_defect_Å": 0.97, "in_the_perfect_film": "Zn at 1.88 Å (4 O), Zn at 1.91 Å (4 O), Zn at 1.96 Å (4 O)", "moved_from_there_Å": 0.07, "initial-state_shift_in_r²SCAN_eV": 1.22, "of_which_the_change_from_the_perfect_film_eV": 1.85, "absorption_in_the_perfect_film": {"cross-section_in_Mb_at_every_0.5_eV_from_528_eV": {"r²SCAN, whole hole": "0.00 0.00 0.00 0.00 0.02 0.05 0.12 0.22 0.35 0.49 0.69 0.95 1.04 0.94 0.87 0.80 0.68 0.62 0.68 0.65 0.56 0.52 0.51 0.51 0.51 0.46 0.44 0.46 0.45 0.43 0.42 0.40 0.39 0.41 0.45 0.44 0.42 0.44 0.45 0.48 0.48", "r²SCAN, half a hole": "0.00 0.00 0.01 0.02 0.06 0.10 0.17 0.26 0.34 0.47 0.70 0.92 0.97 0.97 1.01 0.95 0.80 0.81 0.85 0.79 0.72 0.66 0.64 0.64 0.59 0.55 0.56 0.57 0.56 0.54 0.49 0.45 0.47 0.51 0.51 0.49 0.49 0.49 0.54 0.55 0.50", "LAK, whole hole": "0.00 0.00 0.00 0.00 0.02 0.06 0.13 0.24 0.37 0.51 0.73 0.97 1.03 0.91 0.83 0.75 0.65 0.60 0.65 0.62 0.54 0.51 0.49 0.50 0.49 0.45 0.43 0.44 0.44 0.42 0.41 0.40 0.38 0.40 0.44 0.43 0.42 0.43 0.44 0.46 0.46"}, "peaks_in_eV_(and_Mb)": {"r²SCAN, whole hole": "533.9 (1.04), 537.1 (0.68)", "r²SCAN, half a hole": "535.0 (1.01), 536.9 (0.85), 544.7 (0.52), 547.4 (0.56)", "LAK, whole hole": "533.8 (1.04), 537.1 (0.65)"}, "edge_eV": {"r²SCAN, whole hole": 531.6, "r²SCAN, half a hole": 531.45, "LAK, whole hole": 531.55}, "mean_energy_eV": {"r²SCAN, whole hole": 538.74, "r²SCAN, half a hole": 538.87, "LAK, whole hole": 538.69}}, "absorption_with_the_defect": {"cross-section_in_Mb_at_every_0.5_eV_from_528_eV": {"r²SCAN, whole hole": "0.00 0.00 0.00 0.00 0.00 0.00 0.00 0.00 0.01 0.04 0.12 0.27 0.50 0.75 1.00 1.26 1.37 1.26 1.02 0.86 0.77 0.71 0.80 1.00 0.98 0.82 0.69 0.58 0.51 0.47 0.44 0.39 0.36 0.34 0.33 0.33 0.32 0.31 0.33 0.36 0.36", "r²SCAN, half a hole": "0.00 0.00 0.00 0.00 0.00 0.00 0.00 0.00 0.02 0.04 0.08 0.17 0.30 0.45 0.63 0.88 1.13 1.23 1.18 1.09 0.91 0.79 0.92 1.10 1.13 1.11 1.00 0.88 0.80 0.73 0.62 0.54 0.50 0.47 0.44 0.40 0.36 0.38 0.42 0.42 0.40", "LAK, whole hole": "0.00 0.00 0.00 0.00 0.00 0.00 0.00 0.00 0.01 0.05 0.15 0.31 0.53 0.76 1.00 1.24 1.34 1.25 1.03 0.85 0.76 0.69 0.75 0.94 0.97 0.80 0.67 0.57 0.49 0.45 0.42 0.38 0.35 0.33 0.32 0.32 0.32 0.31 0.31 0.34 0.35"}, "peaks_in_eV_(and_Mb)": {"r²SCAN, whole hole": "536.0 (1.37), 539.7 (1.03)", "r²SCAN, half a hole": "536.5 (1.23), 540.2 (1.13)", "LAK, whole hole": "536.0 (1.34), 539.8 (0.99)"}, "edge_eV": {"r²SCAN, whole hole": 533.44, "r²SCAN, half a hole": 533.83, "LAK, whole hole": 533.35}, "mean_energy_eV": {"r²SCAN, whole hole": 539.18, "r²SCAN, half a hole": 539.91, "LAK, whole hole": 539.11}}, "change_from_the_perfect_film_eV": {"edge": {"r²SCAN, whole hole": 1.84, "r²SCAN, half a hole": 2.38, "LAK, whole hole": 1.8}, "mean energy": {"r²SCAN, whole hole": 0.44, "r²SCAN, half a hole": 1.03, "LAK, whole hole": 0.43}}, "run_times": ["r²SCAN ground state, with core levels and field gradients, in VASP, 2 runs (153 to 154 atoms): 273 to 464 s each on 16 vCPUs (AMD EPYC).", "r²SCAN single point with a core hole, and its absorption at that density, in VASP, 2 runs (153 to 154 atoms): 1,309 to 2,036 s each on 16 vCPUs (AMD EPYC, Intel Xeon).", "r²SCAN single point with half a core hole, and its absorption at that density, in VASP, 2 runs (153 to 154 atoms): 824 to 949 s each on 16 vCPUs (AMD EPYC, Intel Xeon).", "LAK single point with a core hole, and its absorption at that density, in VASP, 2 runs (153 to 154 atoms): 1,629 to 1,749 s each on 16 vCPUs (AMD EPYC, Intel Xeon).", "LAK ground state, with core levels and field gradients, in VASP, 2 runs (153 to 154 atoms): 387 to 621 s each on 16 vCPUs (AMD EPYC, Intel Xeon)."]}